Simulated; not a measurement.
{"material": "amorphous Si₀.₉La₀.₁O₁.₆₇N₀.₁₉ on GaN", "family": "amorphous insulators on GaN and silicon carbide", "design": {"channel": "GaN", "host": "Si", "guest": "La", "share": 0.1, "nitrogen": 0.1}, "what": "one periodic stack of amorphous Si₀.₉La₀.₁O₁.₆₇N₀.₁₉ and GaN(0001), with two interfaces", "formula": "Ga120La4H18N128O79Si38", "method": "Quenched from the melt with the learned potential PET-MAD, and partly relaxed in r²SCAN with the channel's inner planes held. The barriers use this stack's line-up, HSE06 edges for the channel, and dielectric-dependent PBE0 edges for the vibrating glass. The channel is two mirrored halves, whose backs are capped with hydrogen and face each other across a gap.", "check_against_measurements": {"summary": "Barriers for holes were compared with 18 photoemission values from three groups, mostly of simple oxides on GaN. A change of insulator within one group's values was 0.63 eV off, against 1.03 eV for predicting no change, but among the metal oxides alone it was hardly better than predicting no change. Barriers for electrons failed the same check (1.6 eV off, no better than no change), and oxynitrides, the interface's own dipole and the other properties are unchecked.", "properties": {"barrier for holes": {"bar": "missed, with an error in a change of 0.63 eV, where 0.5 was allowed and predicting no change gives 1.03", "least_change_taken_as_resolved": "0.65 eV"}}, "failed": {"barrier for electrons": "an error in a change of 1.63 eV, against a bar of 0.50 and 1.60 for predicting no change"}}, "known_limit": "Against 12 measured cases on GaN and SiC, ten of this method's conduction edges were within about 0.8 eV, as often high as low. MgO's was about 3 eV too low, and that of an oxide of Al and Ti 1.5 eV too high. So a change in the barrier for electrons between insulators was no better than predicting none.", "caveats": ["By our own rule, a cell is partly crystallised if its cations' strongest Bragg peak is over half a perfect crystal's. Glassy ones have 0.15 to 0.4 of it, and some lie between.", "The hybrid's gaps of these glasses can miss those of real films by about 2 eV either way. Silica's is 9.9 eV against a measured 8.9 (Afanas'ev and Stesmans, 2000), and MgO's barriers on GaN are 2.3 eV for holes and 0.1 for electrons, against a measured 1.2 and 2.8 (Supardan and colleagues, 2019)."], "against_photoemission": "This very pair wasn't compared. In the check's SiO₂ on GaN, the barrier for holes is within 0.1 eV of the median of 2 series of measurements (whose values span 1.2 eV). Nitrogen moves the valence edge, and this design may miss by another amount.", "quench_ps": 13.8, "partly_crystallised": false, "strongest_bragg_peak_of_the_cations": 0.193, "barriers_ev": {"electrons": 4.36, "holes": 0.0}, "r2scan_gap_at_one_k_point_ev": 0.315, "largest_force_left_ev_angstrom": 0.123, "structure_from_learned_potential": {"lattice_angstrom": [[9.567, 5.524, 0.0], [-9.567, 5.524, 0.0], [0.0, 0.0, 47.17]], "sites_fractional": [["Ga", 0.9994, 0.4957, 0.5951], ["Ga", 0.1714, 0.829, 0.5954], ["Ga", 0.9948, 0.9883, 0.5951], ["Ga", 0.1741, 0.3281, 0.5941], ["Ga", 0.3292, 0.6581, 0.5951], ["Ga", 0.3358, 0.1661, 0.5956], ["Ga", 0.4986, 0.5014, 0.5926], ["Ga", 0.6648, 0.8334, 0.5889], ["Ga", 0.4914, 0.0116, 0.5948], ["Ga", 0.6646, 0.3335, 0.5929], ["Ga", 0.8327, 0.6638, 0.5925], ["Ga", 0.835, 0.164, 0.5974], ["N", 0.1651, 0.6608, 0.5815], ["N", 0.3263, 0.9968, 0.5795], ["N", 0.1618, 0.1523, 0.581], ["N", 0.3326, 0.497, 0.5788], ["N", 0.4967, 0.8383, 0.5842], ["N", 0.4986, 0.3338, 0.5809], ["N", 0.6708, 0.6705, 0.5794], ["N", 0.8333, 0.9993, 0.5811], ["N", 0.6686, 0.1664, 0.5825], ["N", 0.8317, 0.497, 0.5803], ["N", 0.003, 0.8262, 0.5814], ["N", 0.0028, 0.3289, 0.5831], ["Ga", 0.1662, 0.666, 0.54], ["Ga", 0.3317, 0.9996, 0.539], ["Ga", 0.1664, 0.1645, 0.5398], ["Ga", 0.3327, 0.4993, 0.5387], ["Ga", 0.4977, 0.8337, 0.5398], ["Ga", 0.499, 0.3328, 0.5394], ["Ga", 0.6673, 0.6662, 0.5382], ["Ga", 0.8353, 0.0018, 0.5393], ["Ga", 0.6675, 0.1663, 0.5401], ["Ga", 0.8336, 0.4996, 0.5391], ["Ga", 0.0016, 0.8331, 0.5398], ["Ga", 0.0009, 0.3328, 0.5406], ["N", 0.0, 0.5, 0.5262], ["N", 0.1667, 0.8333, 0.5262], ["N", 0.0, 0.0, 0.5262], ["N", 0.1667, 0.3333, 0.5262], ["N", 0.3333, 0.6667, 0.5262], ["N", 0.3333, 0.1667, 0.5262], ["N", 0.5, 0.5, 0.5262], ["N", 0.6667, 0.8333, 0.5262], ["N", 0.5, 0.0, 0.5262], ["N", 0.6667, 0.3333, 0.5262], ["N", 0.8333, 0.6667, 0.5262], ["N", 0.8333, 0.1667, 0.5262], ["Ga", 0.0, 0.5, 0.4847], ["Ga", 0.1667, 0.8333, 0.4847], ["Ga", 0.0, 0.0, 0.4847], ["Ga", 0.1667, 0.3333, 0.4847], ["Ga", 0.3333, 0.6667, 0.4847], ["Ga", 0.3333, 0.1667, 0.4847], ["Ga", 0.5, 0.5, 0.4847], ["Ga", 0.6667, 0.8333, 0.4847], ["Ga", 0.5, 0.0, 0.4847], ["Ga", 0.6667, 0.3333, 0.4847], ["Ga", 0.8333, 0.6667, 0.4847], ["Ga", 0.8333, 0.1667, 0.4847], ["N", 0.1667, 0.6667, 0.4711], ["N", 0.3333, 1.0, 0.4711], ["N", 0.1667, 0.1667, 0.4711], ["N", 0.3333, 0.5, 0.4711], ["N", 0.5, 0.8333, 0.4711], ["N", 0.5, 0.3333, 0.4711], ["N", 0.6667, 0.6667, 0.4711], ["N", 0.8333, 1.0, 0.4711], ["N", 0.6667, 0.1667, 0.4711], ["N", 0.8333, 0.5, 0.4711], ["N", 0.0, 0.8333, 0.4711], ["N", 1.0, 0.3333, 0.4711], ["Ga", 0.1667, 0.6667, 0.4296], ["Ga", 0.3333, 1.0, 0.4296], ["Ga", 0.1667, 0.1667, 0.4296], ["Ga", 0.3333, 0.5, 0.4296], ["Ga", 0.5, 0.8333, 0.4296], ["Ga", 0.5, 0.3333, 0.4296], ["Ga", 0.6667, 0.6667, 0.4296], ["Ga", 0.8333, 1.0, 0.4296], ["Ga", 0.6667, 0.1667, 0.4296], ["Ga", 0.8333, 0.5, 0.4296], ["Ga", 0.0, 0.8333, 0.4296], ["Ga", 1.0, 0.3333, 0.4296], ["N", 0.0, 0.5, 0.4161], ["N", 0.1667, 0.8333, 0.4161], ["N", 0.0, 0.0, 0.4161], ["N", 0.1667, 0.3333, 0.4161], ["N", 0.3333, 0.6667, 0.4161], ["N", 0.3333, 0.1667, 0.4161], ["N", 0.5, 0.5, 0.4161], ["N", 0.6667, 0.8333, 0.4161], ["N", 0.5, 0.0, 0.4161], ["N", 0.6667, 0.3333, 0.4161], ["N", 0.8333, 0.6667, 0.4161], ["N", 0.8333, 0.1667, 0.4161], ["Ga", 0.0, 0.5, 0.3746], ["Ga", 0.1667, 0.8333, 0.3746], ["Ga", 0.0, 0.0, 0.3746], ["Ga", 0.1667, 0.3333, 0.3746], ["Ga", 0.3333, 0.6667, 0.3746], ["Ga", 0.3333, 0.1667, 0.3746], ["Ga", 0.5, 0.5, 0.3746], ["Ga", 0.6667, 0.8333, 0.3746], ["Ga", 0.5, 0.0, 0.3746], ["Ga", 0.6667, 0.3333, 0.3746], ["Ga", 0.8333, 0.6667, 0.3746], ["Ga", 0.8333, 0.1667, 0.3746], ["N", 0.1667, 0.6667, 0.361], ["N", 0.3333, 1.0, 0.361], ["N", 0.1667, 0.1667, 0.361], ["N", 0.3333, 0.5, 0.361], ["N", 0.5, 0.8333, 0.361], ["N", 0.5, 0.3333, 0.361], ["N", 0.6667, 0.6667, 0.361], ["N", 0.8333, 1.0, 0.361], ["N", 0.6667, 0.1667, 0.361], ["N", 0.8333, 0.5, 0.361], ["N", 0.0, 0.8333, 0.361], ["N", 1.0, 0.3333, 0.361], ["H", 0.3333, 1.0, 0.3394], ["H", 0.1667, 0.1667, 0.3394], ["H", 0.3333, 0.5, 0.3394], ["H", 0.5, 0.8333, 0.3394], ["H", 0.6667, 0.6667, 0.3394], ["H", 0.6667, 0.1667, 0.3394], ["H", 0.8333, 0.5, 0.3394], ["H", 0.0, 0.8333, 0.3394], ["H", 1.0, 0.3333, 0.3394], ["Ga", 0.0055, 0.5084, 0.0014], ["Ga", 0.1669, 0.8436, 0.0031], ["Ga", 0.9869, 0.9775, 0.998], ["Ga", 0.1745, 0.3321, 0.9967], ["Ga", 0.3334, 0.6661, 0.9995], ["Ga", 0.3262, 0.1585, 0.0045], ["Ga", 0.4964, 0.4972, 0.0001], ["Ga", 0.6841, 0.8328, 0.9992], ["Ga", 0.5095, 0.006, 0.9996], ["Ga", 0.6713, 0.3353, 0.002], ["Ga", 0.8281, 0.6784, 0.0016], ["Ga", 0.8369, 0.1674, 0.0002], ["N", 0.1706, 0.6753, 0.0137], ["N", 0.3419, 0.001, 0.0147], ["N", 0.1573, 0.1567, 0.0121], ["N", 0.3312, 0.4989, 0.0135], ["N", 0.5082, 0.8341, 0.0101], ["N", 0.4978, 0.3275, 0.0125], ["N", 0.6559, 0.6575, 0.0157], ["N", 0.8378, 0.0055, 0.0146], ["N", 0.6728, 0.1716, 0.0149], ["N", 0.8351, 0.5076, 0.0126], ["N", 0.9984, 0.8282, 0.0171], ["N", 0.0077, 0.3388, 0.0109], ["Ga", 0.1675, 0.668, 0.0554], ["Ga", 0.335, 0.9997, 0.0562], ["Ga", 0.1633, 0.165, 0.0546], ["Ga", 0.3328, 0.4995, 0.0547], ["Ga", 0.5019, 0.8332, 0.0538], ["Ga", 0.5004, 0.3337, 0.0554], ["Ga", 0.6651, 0.6657, 0.056], ["Ga", 0.8341, 0.0006, 0.0552], ["Ga", 0.6677, 0.1669, 0.0556], ["Ga", 0.834, 0.5021, 0.0551], ["Ga", 0.9994, 0.8333, 0.0568], ["Ga", 0.0015, 0.3334, 0.0541], ["N", 0.0, 0.5, 0.0686], ["N", 0.1667, 0.8333, 0.0686], ["N", 0.0, 0.0, 0.0686], ["N", 0.1667, 0.3333, 0.0686], ["N", 0.3333, 0.6667, 0.0686], ["N", 0.3333, 0.1667, 0.0686], ["N", 0.5, 0.5, 0.0686], ["N", 0.6667, 0.8333, 0.0686], ["N", 0.5, 0.0, 0.0686], ["N", 0.6667, 0.3333, 0.0686], ["N", 0.8333, 0.6667, 0.0686], ["N", 0.8333, 0.1667, 0.0686], ["Ga", 0.0, 0.5, 0.1101], ["Ga", 0.1667, 0.8333, 0.1101], ["Ga", 0.0, 0.0, 0.1101], ["Ga", 0.1667, 0.3333, 0.1101], ["Ga", 0.3333, 0.6667, 0.1101], ["Ga", 0.3333, 0.1667, 0.1101], ["Ga", 0.5, 0.5, 0.1101], ["Ga", 0.6667, 0.8333, 0.1101], ["Ga", 0.5, 0.0, 0.1101], ["Ga", 0.6667, 0.3333, 0.1101], ["Ga", 0.8333, 0.6667, 0.1101], ["Ga", 0.8333, 0.1667, 0.1101], ["N", 0.1667, 0.6667, 0.1237], ["N", 0.3333, 1.0, 0.1237], ["N", 0.1667, 0.1667, 0.1237], ["N", 0.3333, 0.5, 0.1237], ["N", 0.5, 0.8333, 0.1237], ["N", 0.5, 0.3333, 0.1237], ["N", 0.6667, 0.6667, 0.1237], ["N", 0.8333, 1.0, 0.1237], ["N", 0.6667, 0.1667, 0.1237], ["N", 0.8333, 0.5, 0.1237], ["N", 0.0, 0.8333, 0.1237], ["N", 1.0, 0.3333, 0.1237], ["Ga", 0.1667, 0.6667, 0.1652], ["Ga", 0.3333, 1.0, 0.1652], ["Ga", 0.1667, 0.1667, 0.1652], ["Ga", 0.3333, 0.5, 0.1652], ["Ga", 0.5, 0.8333, 0.1652], ["Ga", 0.5, 0.3333, 0.1652], ["Ga", 0.6667, 0.6667, 0.1652], ["Ga", 0.8333, 1.0, 0.1652], ["Ga", 0.6667, 0.1667, 0.1652], ["Ga", 0.8333, 0.5, 0.1652], ["Ga", 0.0, 0.8333, 0.1652], ["Ga", 1.0, 0.3333, 0.1652], ["N", 0.0, 0.5, 0.1787], ["N", 0.1667, 0.8333, 0.1787], ["N", 0.0, 0.0, 0.1787], ["N", 0.1667, 0.3333, 0.1787], ["N", 0.3333, 0.6667, 0.1787], ["N", 0.3333, 0.1667, 0.1787], ["N", 0.5, 0.5, 0.1787], ["N", 0.6667, 0.8333, 0.1787], ["N", 0.5, 0.0, 0.1787], ["N", 0.6667, 0.3333, 0.1787], ["N", 0.8333, 0.6667, 0.1787], ["N", 0.8333, 0.1667, 0.1787], ["Ga", 0.0, 0.5, 0.2202], ["Ga", 0.1667, 0.8333, 0.2202], ["Ga", 0.0, 0.0, 0.2202], ["Ga", 0.1667, 0.3333, 0.2202], ["Ga", 0.3333, 0.6667, 0.2202], ["Ga", 0.3333, 0.1667, 0.2202], ["Ga", 0.5, 0.5, 0.2202], ["Ga", 0.6667, 0.8333, 0.2202], ["Ga", 0.5, 0.0, 0.2202], ["Ga", 0.6667, 0.3333, 0.2202], ["Ga", 0.8333, 0.6667, 0.2202], ["Ga", 0.8333, 0.1667, 0.2202], ["N", 0.1667, 0.6667, 0.2338], ["N", 0.3333, 1.0, 0.2338], ["N", 0.1667, 0.1667, 0.2338], ["N", 0.3333, 0.5, 0.2338], ["N", 0.5, 0.8333, 0.2338], ["N", 0.5, 0.3333, 0.2338], ["N", 0.6667, 0.6667, 0.2338], ["N", 0.8333, 1.0, 0.2338], ["N", 0.6667, 0.1667, 0.2338], ["N", 0.8333, 0.5, 0.2338], ["N", 0.0, 0.8333, 0.2338], ["N", 1.0, 0.3333, 0.2338], ["H", 0.3333, 1.0, 0.2554], ["H", 0.1667, 0.1667, 0.2554], ["H", 0.3333, 0.5, 0.2554], ["H", 0.5, 0.8333, 0.2554], ["H", 0.6667, 0.6667, 0.2554], ["H", 0.6667, 0.1667, 0.2554], ["H", 0.8333, 0.5, 0.2554], ["H", 0.0, 0.8333, 0.2554], ["H", 1.0, 0.3333, 0.2554], ["O", 0.5832, 0.0558, 0.85], ["O", 0.9713, 0.4574, 0.863], ["O", 0.3624, 0.1113, 0.8761], ["Si", 0.2024, 0.1745, 0.7105], ["Si", 0.1314, 0.8946, 0.9388], ["Si", 0.994, 0.4309, 0.8962], ["Si", 0.1414, 0.2022, 0.8507], ["O", 0.2761, 0.6288, 0.9625], ["O", 0.8167, 0.4653, 0.8226], ["O", 0.8482, 0.5791, 0.7348], ["Si", 0.4687, 0.6997, 0.7339], ["Si", 0.2928, 0.1674, 0.9006], ["O", 0.9343, 0.9183, 0.6311], ["La", 0.979, 0.0349, 0.7596], ["O", 0.2136, 0.1774, 0.6753], ["O", 0.2941, 0.9323, 0.6882], ["O", 0.8592, 0.8065, 0.8269], ["Si", 0.5551, 0.2139, 0.6518], ["Si", 0.9445, 0.5607, 0.8426], ["N", 0.3579, 0.2718, 0.7254], ["O", 0.0867, 0.227, 0.7857], ["O", 0.736, 0.9514, 0.8149], ["N", 0.5274, 0.9867, 0.7919], ["N", 0.1548, 0.551, 0.9095], ["O", 0.4163, 0.7958, 0.8374], ["Si", 0.2334, 0.9198, 0.7209], ["O", 0.5009, 0.489, 0.9618], ["O", 0.1969, 0.7916, 0.9362], ["O", 0.8852, 0.8706, 0.8818], ["O", 0.4731, 0.6016, 0.7581], ["O", 0.0411, 0.8056, 0.6676], ["O", 0.0056, 0.5473, 0.9597], ["Si", 0.9978, 0.6946, 0.7496], ["O", 0.4551, 0.1364, 0.6243], ["La", 0.8366, 0.1746, 0.8545], ["Si", 0.7674, 0.1203, 0.6666], ["O", 0.9711, 0.81, 0.9294], ["O", 0.7833, 0.5873, 0.9504], ["O", 0.9806, 0.0897, 0.8486], ["O", 0.7351, 0.9756, 0.6809], ["N", 0.0675, 0.2027, 0.7187], ["O", 0.7953, 0.7769, 0.6772], ["Si", 0.1884, 0.3671, 0.8019], ["Si", 0.3246, 0.5916, 0.8988], ["O", 0.6458, 0.3309, 0.7229], ["Si", 0.1733, 0.621, 0.7084], ["N", 0.8247, 0.8254, 0.9738], ["O", 0.2419, 0.1589, 0.8324], ["O", 0.1533, 0.9471, 0.9715], ["Si", 0.1679, 0.633, 0.9409], ["Si", 0.8451, 0.4851, 0.9444], ["La", 0.5015, 0.9779, 0.8969], ["O", 0.8594, 0.2376, 0.6898], ["O", 0.2385, 0.8479, 0.632], ["O", 0.5456, 0.7411, 0.6613], ["O", 0.2467, 0.2969, 0.6265], ["O", 0.5308, 0.0608, 0.9622], ["N", 0.6341, 0.7669, 0.8606], ["O", 0.6072, 0.7519, 0.7146], ["O", 0.3217, 0.6319, 0.7166], ["Si", 0.4402, 0.5885, 0.6484], ["Si", 0.1379, 0.6271, 0.7944], ["O", 0.8063, 0.1499, 0.9619], ["O", 0.731, 0.34, 0.9615], ["Si", 0.7311, 0.8452, 0.8903], ["N", 0.1337, 0.7381, 0.7263], ["O", 0.6859, 0.3612, 0.6348], ["O", 0.3502, 0.5699, 0.8651], ["Si", 0.2654, 0.041, 0.8469], ["O", 0.8318, 0.5027, 0.6807], ["Si", 0.9458, 0.8203, 0.8565], ["Si", 0.2297, 0.3155, 0.6602], ["Si", 0.9076, 0.7997, 0.6534], ["Si", 0.7456, 0.4904, 0.7097], ["O", 0.5386, 0.5526, 0.6288], ["O", 0.9616, 0.4914, 0.633], ["O", 0.3632, 0.4921, 0.9164], ["O", 0.419, 0.753, 0.9064], ["O", 0.4941, 0.2653, 0.676], ["O", 0.2085, 0.0244, 0.9183], ["Si", 0.404, 0.8951, 0.7667], ["Si", 0.8147, 0.7487, 0.9418], ["O", 0.0577, 0.4572, 0.7128], ["Si", 0.7076, 0.0434, 0.7897], ["O", 0.3231, 0.6063, 0.6313], ["O", 0.4809, 0.8409, 0.7461], ["O", 0.7673, 0.0192, 0.761], ["O", 0.6634, 0.1807, 0.9161], ["Si", 0.7088, 0.7999, 0.8271], ["O", 0.0033, 0.5848, 0.7732], ["O", 0.2031, 0.2208, 0.8832], ["O", 0.9201, 0.665, 0.8627], ["O", 0.9562, 0.2742, 0.896], ["O", 0.1685, 0.5004, 0.794], ["O", 0.1803, 0.6689, 0.6754], ["O", 0.1488, 0.0073, 0.7205], ["O", 0.3931, 0.2815, 0.9236], ["Si", 0.8356, 0.4991, 0.647], ["O", 0.7809, 0.2028, 0.801], ["O", 0.3507, 0.9794, 0.7462], ["O", 0.0902, 0.6533, 0.825], ["O", 0.2687, 0.7687, 0.7825], ["O", 0.9895, 0.8217, 0.7622], ["O", 0.3502, 0.4137, 0.7972], ["O", 0.159, 0.3439, 0.8364], ["Si", 0.4717, 0.6861, 0.8449], ["O", 0.8318, 0.1388, 0.6351], ["Si", 0.6841, 0.1718, 0.9488], ["Si", 0.4726, 0.9565, 0.8265], ["Si", 0.1933, 0.8145, 0.6648], ["O", 0.7202, 0.9826, 0.8948], ["O", 0.1137, 0.9159, 0.8559], ["Si", 0.024, 0.304, 0.6993], ["Si", 0.3687, 0.3976, 0.9415], ["O", 0.6203, 0.1214, 0.6622], ["O", 0.3394, 0.9809, 0.8273], ["O", 0.7051, 0.751, 0.9197], ["O", 0.6098, 0.4861, 0.7829], ["O", 0.8379, 0.6444, 0.6341], ["O", 0.61, 0.5042, 0.7019], ["O", 0.3656, 0.461, 0.6708], ["La", 0.7379, 0.3833, 0.7801], ["Si", 0.6703, 0.8108, 0.6841], ["N", 0.5505, 0.6659, 0.8139], ["Si", 0.5006, 0.5397, 0.7875], ["Si", 0.5021, 0.3321, 0.7082], ["O", 0.0978, 0.3345, 0.6676], ["O", 0.8793, 0.4634, 0.9129], ["O", 0.2265, 0.3159, 0.9605]]}, "structure_after_r2scan": {"lattice_angstrom": [[9.567, 5.524, 0.0], [-9.567, 5.524, 0.0], [0.0, 0.0, 47.17]], "sites_fractional": [["Ga", 0.0007, 0.4987, 0.5953], ["Ga", 0.174, 0.832, 0.5955], ["Ga", 0.9954, 0.9905, 0.5954], ["Ga", 0.174, 0.3307, 0.5942], ["Ga", 0.3313, 0.661, 0.5951], ["Ga", 0.3387, 0.1673, 0.5955], ["Ga", 0.4984, 0.5023, 0.593], ["Ga", 0.6684, 0.8361, 0.5904], ["Ga", 0.4929, 0.0125, 0.5953], ["Ga", 0.6657, 0.335, 0.5935], ["Ga", 0.8338, 0.6662, 0.5932], ["Ga", 0.836, 0.1664, 0.5975], ["N", 0.1669, 0.6633, 0.5815], ["N", 0.3291, 0.999, 0.5793], ["N", 0.164, 0.1548, 0.5815], ["N", 0.3337, 0.4989, 0.5787], ["N", 0.4999, 0.8405, 0.5839], ["N", 0.5004, 0.3358, 0.5809], ["N", 0.6717, 0.6721, 0.5798], ["N", 0.835, 0.0023, 0.581], ["N", 0.6695, 0.1684, 0.5824], ["N", 0.8325, 0.4992, 0.5805], ["N", 0.0045, 0.8283, 0.5816], ["N", 0.0033, 0.3316, 0.5829], ["Ga", 0.1664, 0.6663, 0.5402], ["Ga", 0.3322, 0.9998, 0.5391], ["Ga", 0.1666, 0.1646, 0.5402], ["Ga", 0.3329, 0.4996, 0.5389], ["Ga", 0.4985, 0.8343, 0.5402], ["Ga", 0.4994, 0.3332, 0.5396], ["Ga", 0.6675, 0.6667, 0.5388], ["Ga", 0.835, 0.0018, 0.5396], ["Ga", 0.6675, 0.1666, 0.5403], ["Ga", 0.8336, 0.5, 0.5395], ["Ga", 0.0017, 0.8332, 0.5401], ["Ga", 0.0009, 0.3333, 0.5408], ["N", 0.0, 0.5, 0.5262], ["N", 0.1667, 0.8333, 0.5262], ["N", 0.0, 0.0, 0.5262], ["N", 0.1667, 0.3333, 0.5262], ["N", 0.3333, 0.6667, 0.5262], ["N", 0.3333, 0.1667, 0.5262], ["N", 0.5, 0.5, 0.5262], ["N", 0.6667, 0.8333, 0.5262], ["N", 0.5, 0.0, 0.5262], ["N", 0.6667, 0.3333, 0.5262], ["N", 0.8333, 0.6667, 0.5262], ["N", 0.8333, 0.1667, 0.5262], ["Ga", 0.0, 0.5, 0.4847], ["Ga", 0.1667, 0.8333, 0.4847], ["Ga", 0.0, 0.0, 0.4847], ["Ga", 0.1667, 0.3333, 0.4847], ["Ga", 0.3333, 0.6667, 0.4847], ["Ga", 0.3333, 0.1667, 0.4847], ["Ga", 0.5, 0.5, 0.4847], ["Ga", 0.6667, 0.8333, 0.4847], ["Ga", 0.5, 0.0, 0.4847], ["Ga", 0.6667, 0.3333, 0.4847], ["Ga", 0.8333, 0.6667, 0.4847], ["Ga", 0.8333, 0.1667, 0.4847], ["N", 0.1667, 0.6667, 0.4711], ["N", 0.3333, 1.0, 0.4711], ["N", 0.1667, 0.1667, 0.4711], ["N", 0.3333, 0.5, 0.4711], ["N", 0.5, 0.8333, 0.4711], ["N", 0.5, 0.3333, 0.4711], ["N", 0.6667, 0.6667, 0.4711], ["N", 0.8333, 1.0, 0.4711], ["N", 0.6667, 0.1667, 0.4711], ["N", 0.8333, 0.5, 0.4711], ["N", 0.0, 0.8333, 0.4711], ["N", 1.0, 0.3333, 0.4711], ["Ga", 0.1667, 0.6667, 0.4296], ["Ga", 0.3333, 1.0, 0.4296], ["Ga", 0.1667, 0.1667, 0.4296], ["Ga", 0.3333, 0.5, 0.4296], ["Ga", 0.5, 0.8333, 0.4296], ["Ga", 0.5, 0.3333, 0.4296], ["Ga", 0.6667, 0.6667, 0.4296], ["Ga", 0.8333, 1.0, 0.4296], ["Ga", 0.6667, 0.1667, 0.4296], ["Ga", 0.8333, 0.5, 0.4296], ["Ga", 0.0, 0.8333, 0.4296], ["Ga", 1.0, 0.3333, 0.4296], ["N", 0.0, 0.5, 0.4161], ["N", 0.1667, 0.8333, 0.4161], ["N", 0.0, 0.0, 0.4161], ["N", 0.1667, 0.3333, 0.4161], ["N", 0.3333, 0.6667, 0.4161], ["N", 0.3333, 0.1667, 0.4161], ["N", 0.5, 0.5, 0.4161], ["N", 0.6667, 0.8333, 0.4161], ["N", 0.5, 0.0, 0.4161], ["N", 0.6667, 0.3333, 0.4161], ["N", 0.8333, 0.6667, 0.4161], ["N", 0.8333, 0.1667, 0.4161], ["Ga", 0.0, 0.5, 0.3746], ["Ga", 0.1667, 0.8333, 0.3746], ["Ga", 0.0, 0.0, 0.3746], ["Ga", 0.1667, 0.3333, 0.3746], ["Ga", 0.3333, 0.6667, 0.3746], ["Ga", 0.3333, 0.1667, 0.3746], ["Ga", 0.5, 0.5, 0.3746], ["Ga", 0.6667, 0.8333, 0.3746], ["Ga", 0.5, 0.0, 0.3746], ["Ga", 0.6667, 0.3333, 0.3746], ["Ga", 0.8333, 0.6667, 0.3746], ["Ga", 0.8333, 0.1667, 0.3746], ["N", 0.1667, 0.6667, 0.361], ["N", 0.3333, 1.0, 0.361], ["N", 0.1667, 0.1667, 0.361], ["N", 0.3333, 0.5, 0.361], ["N", 0.5, 0.8333, 0.361], ["N", 0.5, 0.3333, 0.361], ["N", 0.6667, 0.6667, 0.361], ["N", 0.8333, 1.0, 0.361], ["N", 0.6667, 0.1667, 0.361], ["N", 0.8333, 0.5, 0.361], ["N", 0.0, 0.8333, 0.361], ["N", 1.0, 0.3333, 0.361], ["H", 0.3333, 1.0, 0.3394], ["H", 0.1667, 0.1667, 0.3394], ["H", 0.3333, 0.5, 0.3394], ["H", 0.5, 0.8333, 0.3394], ["H", 0.6667, 0.6667, 0.3394], ["H", 0.6667, 0.1667, 0.3394], ["H", 0.8333, 0.5, 0.3394], ["H", 0.0, 0.8333, 0.3394], ["H", 1.0, 0.3333, 0.3394], ["Ga", 0.0026, 0.507, 0.0018], ["Ga", 0.1661, 0.8445, 0.0026], ["Ga", 0.9864, 0.9808, 0.9971], ["Ga", 0.1731, 0.3335, 0.9972], ["Ga", 0.3316, 0.6653, 0.0001], ["Ga", 0.3199, 0.1546, 0.0019], ["Ga", 0.4944, 0.4974, 0.9996], ["Ga", 0.6833, 0.835, 0.9986], ["Ga", 0.5073, 0.0066, 0.0001], ["Ga", 0.6678, 0.3346, 0.002], ["Ga", 0.8256, 0.6767, 0.0001], ["Ga", 0.8337, 0.1682, 0.0], ["N", 0.1681, 0.6754, 0.0138], ["N", 0.3389, 0.0005, 0.0147], ["N", 0.1563, 0.1593, 0.0127], ["N", 0.3309, 0.4995, 0.014], ["N", 0.5066, 0.8345, 0.0103], ["N", 0.4936, 0.3259, 0.0119], ["N", 0.6559, 0.6583, 0.0151], ["N", 0.8362, 0.0071, 0.0146], ["N", 0.6708, 0.1723, 0.0154], ["N", 0.8327, 0.5064, 0.0131], ["N", 0.9962, 0.8276, 0.0159], ["N", 0.0055, 0.3386, 0.0114], ["Ga", 0.1672, 0.6683, 0.0552], ["Ga", 0.3346, 0.0002, 0.0558], ["Ga", 0.1635, 0.1654, 0.0542], ["Ga", 0.3328, 0.4994, 0.0547], ["Ga", 0.5021, 0.8334, 0.0536], ["Ga", 0.4991, 0.3328, 0.0546], ["Ga", 0.6652, 0.6657, 0.0554], ["Ga", 0.8342, 0.0011, 0.0549], ["Ga", 0.6677, 0.1672, 0.0557], ["Ga", 0.8334, 0.502, 0.0549], ["Ga", 0.999, 0.833, 0.056], ["Ga", 0.0012, 0.3331, 0.054], ["N", 0.0, 0.5, 0.0686], ["N", 0.1667, 0.8333, 0.0686], ["N", 0.0, 0.0, 0.0686], ["N", 0.1667, 0.3333, 0.0686], ["N", 0.3333, 0.6667, 0.0686], ["N", 0.3333, 0.1667, 0.0686], ["N", 0.5, 0.5, 0.0686], ["N", 0.6667, 0.8333, 0.0686], ["N", 0.5, 0.0, 0.0686], ["N", 0.6667, 0.3333, 0.0686], ["N", 0.8333, 0.6667, 0.0686], ["N", 0.8333, 0.1667, 0.0686], ["Ga", 0.0, 0.5, 0.1101], ["Ga", 0.1667, 0.8333, 0.1101], ["Ga", 0.0, 0.0, 0.1101], ["Ga", 0.1667, 0.3333, 0.1101], ["Ga", 0.3333, 0.6667, 0.1101], ["Ga", 0.3333, 0.1667, 0.1101], ["Ga", 0.5, 0.5, 0.1101], ["Ga", 0.6667, 0.8333, 0.1101], ["Ga", 0.5, 0.0, 0.1101], ["Ga", 0.6667, 0.3333, 0.1101], ["Ga", 0.8333, 0.6667, 0.1101], ["Ga", 0.8333, 0.1667, 0.1101], ["N", 0.1667, 0.6667, 0.1237], ["N", 0.3333, 1.0, 0.1237], ["N", 0.1667, 0.1667, 0.1237], ["N", 0.3333, 0.5, 0.1237], ["N", 0.5, 0.8333, 0.1237], ["N", 0.5, 0.3333, 0.1237], ["N", 0.6667, 0.6667, 0.1237], ["N", 0.8333, 1.0, 0.1237], ["N", 0.6667, 0.1667, 0.1237], ["N", 0.8333, 0.5, 0.1237], ["N", 0.0, 0.8333, 0.1237], ["N", 1.0, 0.3333, 0.1237], ["Ga", 0.1667, 0.6667, 0.1652], ["Ga", 0.3333, 1.0, 0.1652], ["Ga", 0.1667, 0.1667, 0.1652], ["Ga", 0.3333, 0.5, 0.1652], ["Ga", 0.5, 0.8333, 0.1652], ["Ga", 0.5, 0.3333, 0.1652], ["Ga", 0.6667, 0.6667, 0.1652], ["Ga", 0.8333, 1.0, 0.1652], ["Ga", 0.6667, 0.1667, 0.1652], ["Ga", 0.8333, 0.5, 0.1652], ["Ga", 0.0, 0.8333, 0.1652], ["Ga", 1.0, 0.3333, 0.1652], ["N", 0.0, 0.5, 0.1787], ["N", 0.1667, 0.8333, 0.1787], ["N", 0.0, 0.0, 0.1787], ["N", 0.1667, 0.3333, 0.1787], ["N", 0.3333, 0.6667, 0.1787], ["N", 0.3333, 0.1667, 0.1787], ["N", 0.5, 0.5, 0.1787], ["N", 0.6667, 0.8333, 0.1787], ["N", 0.5, 0.0, 0.1787], ["N", 0.6667, 0.3333, 0.1787], ["N", 0.8333, 0.6667, 0.1787], ["N", 0.8333, 0.1667, 0.1787], ["Ga", 0.0, 0.5, 0.2202], ["Ga", 0.1667, 0.8333, 0.2202], ["Ga", 0.0, 0.0, 0.2202], ["Ga", 0.1667, 0.3333, 0.2202], ["Ga", 0.3333, 0.6667, 0.2202], ["Ga", 0.3333, 0.1667, 0.2202], ["Ga", 0.5, 0.5, 0.2202], ["Ga", 0.6667, 0.8333, 0.2202], ["Ga", 0.5, 0.0, 0.2202], ["Ga", 0.6667, 0.3333, 0.2202], ["Ga", 0.8333, 0.6667, 0.2202], ["Ga", 0.8333, 0.1667, 0.2202], ["N", 0.1667, 0.6667, 0.2338], ["N", 0.3333, 1.0, 0.2338], ["N", 0.1667, 0.1667, 0.2338], ["N", 0.3333, 0.5, 0.2338], ["N", 0.5, 0.8333, 0.2338], ["N", 0.5, 0.3333, 0.2338], ["N", 0.6667, 0.6667, 0.2338], ["N", 0.8333, 1.0, 0.2338], ["N", 0.6667, 0.1667, 0.2338], ["N", 0.8333, 0.5, 0.2338], ["N", 0.0, 0.8333, 0.2338], ["N", 1.0, 0.3333, 0.2338], ["H", 0.3333, 1.0, 0.2554], ["H", 0.1667, 0.1667, 0.2554], ["H", 0.3333, 0.5, 0.2554], ["H", 0.5, 0.8333, 0.2554], ["H", 0.6667, 0.6667, 0.2554], ["H", 0.6667, 0.1667, 0.2554], ["H", 0.8333, 0.5, 0.2554], ["H", 0.0, 0.8333, 0.2554], ["H", 1.0, 0.3333, 0.2554], ["O", 0.6016, 0.0925, 0.8459], ["O", 1.0, 0.5074, 0.8633], ["O", 0.3623, 0.1256, 0.8748], ["Si", 0.2023, 0.1873, 0.7105], ["Si", 0.1369, 0.9051, 0.9407], ["Si", 0.9881, 0.4477, 0.8953], ["Si", 0.1308, 0.2108, 0.8529], ["O", 0.2666, 0.6146, 0.9641], ["O", 0.828, 0.4614, 0.8235], ["O", 0.8433, 0.6002, 0.7337], ["Si", 0.4654, 0.7164, 0.7337], ["Si", 0.2904, 0.1685, 0.9007], ["O", 0.9189, 0.914, 0.6302], ["La", 0.9846, 0.0548, 0.7606], ["O", 0.211, 0.1888, 0.6752], ["O", 0.2953, 0.9455, 0.6877], ["O", 0.8553, 0.8343, 0.8273], ["Si", 0.5568, 0.2162, 0.6521], ["Si", 0.9479, 0.5852, 0.8418], ["N", 0.3589, 0.2823, 0.7249], ["O", 0.0776, 0.2459, 0.7895], ["O", 0.7407, 0.9837, 0.8133], ["N", 0.5228, 0.9934, 0.7902], ["N", 0.1466, 0.5567, 0.9113], ["O", 0.4182, 0.8305, 0.8405], ["Si", 0.2302, 0.9328, 0.7201], ["O", 0.4957, 0.4958, 0.9613], ["O", 0.1873, 0.7903, 0.946], ["O", 0.8912, 0.8906, 0.8826], ["O", 0.4733, 0.6335, 0.7606], ["O", 0.0451, 0.8169, 0.6657], ["O", 0.998, 0.5371, 0.9607], ["Si", 0.9957, 0.7103, 0.7484], ["O", 0.4592, 0.1412, 0.6242], ["La", 0.8616, 0.2355, 0.8427], ["Si", 0.7703, 0.1262, 0.6669], ["O", 0.9774, 0.8215, 0.9307], ["O", 0.7932, 0.5988, 0.9542], ["O", 0.9689, 0.108, 0.849], ["O", 0.7413, 0.982, 0.6809], ["N", 0.0693, 0.2174, 0.7192], ["O", 0.7997, 0.7824, 0.6787], ["Si", 0.1841, 0.3866, 0.8051], ["Si", 0.3194, 0.606, 0.9005], ["O", 0.6468, 0.3455, 0.7231], ["Si", 0.171, 0.6319, 0.7083], ["N", 0.8235, 0.8347, 0.9731], ["O", 0.2324, 0.1742, 0.8332], ["O", 0.1573, 0.974, 0.9724], ["Si", 0.1625, 0.6313, 0.9433], ["Si", 0.8413, 0.4869, 0.9452], ["La", 0.5305, 0.9862, 0.893], ["O", 0.8588, 0.2456, 0.6897], ["O", 0.2453, 0.8572, 0.6316], ["O", 0.558, 0.7493, 0.6596], ["O", 0.2436, 0.3078, 0.6272], ["O", 0.5242, 0.0681, 0.9637], ["N", 0.6384, 0.8151, 0.8625], ["O", 0.6005, 0.756, 0.714], ["O", 0.3165, 0.6374, 0.717], ["Si", 0.4455, 0.5943, 0.6485], ["Si", 0.1304, 0.644, 0.7938], ["O", 0.7995, 0.1565, 0.9621], ["O", 0.7232, 0.3437, 0.9618], ["Si", 0.7377, 0.8586, 0.8933], ["N", 0.1301, 0.7508, 0.7249], ["O", 0.6899, 0.3635, 0.6352], ["O", 0.3535, 0.5993, 0.8666], ["Si", 0.2638, 0.0581, 0.846], ["O", 0.8355, 0.51, 0.681], ["Si", 0.9437, 0.8401, 0.8559], ["Si", 0.228, 0.3281, 0.6608], ["Si", 0.9051, 0.8029, 0.6536], ["Si", 0.7448, 0.5027, 0.709], ["O", 0.5374, 0.5483, 0.6293], ["O", 0.9657, 0.5008, 0.633], ["O", 0.354, 0.4973, 0.9161], ["O", 0.4049, 0.7639, 0.9109], ["O", 0.4945, 0.2672, 0.6759], ["O", 0.2239, 0.0208, 0.9179], ["Si", 0.3988, 0.9069, 0.7651], ["Si", 0.8183, 0.7554, 0.942], ["O", 0.0523, 0.4692, 0.7128], ["Si", 0.7013, 0.0546, 0.7856], ["O", 0.3313, 0.6163, 0.6313], ["O", 0.4754, 0.862, 0.742], ["O", 0.7627, 0.0163, 0.7589], ["O", 0.6498, 0.1887, 0.9167], ["Si", 0.7098, 0.8367, 0.8282], ["O", 0.9983, 0.5978, 0.7716], ["O", 0.1857, 0.2112, 0.8855], ["O", 0.9023, 0.6783, 0.8603], ["O", 0.9337, 0.2886, 0.8904], ["O", 0.1492, 0.5117, 0.7987], ["O", 0.184, 0.6802, 0.675], ["O", 0.1445, 0.0184, 0.7194], ["O", 0.3856, 0.2855, 0.9238], ["Si", 0.8381, 0.5037, 0.6474], ["O", 0.7727, 0.2201, 0.7925], ["O", 0.3418, 0.993, 0.7463], ["O", 0.0832, 0.6884, 0.8225], ["O", 0.2676, 0.7744, 0.7806], ["O", 0.9934, 0.8387, 0.7619], ["O", 0.3471, 0.4446, 0.7995], ["O", 0.1567, 0.3598, 0.8399], ["Si", 0.474, 0.719, 0.8471], ["O", 0.8347, 0.1458, 0.6352], ["Si", 0.6744, 0.1742, 0.9488], ["Si", 0.4784, 0.9858, 0.8252], ["Si", 0.1975, 0.8256, 0.6645], ["O", 0.721, 0.9782, 0.9078], ["O", 0.1125, 0.9273, 0.8543], ["Si", 0.0239, 0.3167, 0.6999], ["Si", 0.3622, 0.4029, 0.941], ["O", 0.6206, 0.1217, 0.6619], ["O", 0.3463, 0.0126, 0.8249], ["O", 0.7086, 0.7365, 0.9178], ["O", 0.6079, 0.5165, 0.7854], ["O", 0.8357, 0.6465, 0.6345], ["O", 0.6088, 0.5114, 0.6992], ["O", 0.3661, 0.4715, 0.6715], ["La", 0.7307, 0.4078, 0.7797], ["Si", 0.6734, 0.817, 0.6844], ["N", 0.5507, 0.6961, 0.8167], ["Si", 0.4989, 0.5706, 0.79], ["Si", 0.5014, 0.3406, 0.7074], ["O", 0.0982, 0.3498, 0.6682], ["O", 0.8738, 0.4789, 0.913], ["O", 0.2232, 0.3177, 0.9609]]}, "definitions": "The barrier for holes is the channel's valence edge less the insulator's, and that for electrons is the insulator's conduction edge less the channel's. By our own rule, the glass's valence edge passes over one filled level for every 20 anions, which in oxides usually puts it 0.2 to 0.7 eV under the highest, and with nitrogen can put it further. Its conduction edge passes over up to as many empty levels that are spread over fewer than ten atoms.", "run_times": ["r²SCAN and HSE06 on the channel's crystal (4 atoms): 11 s on 16 vCPUs (Intel Xeon).", "melt, quench and vibrations of the glass with PET-MAD, 6 runs (114 atoms): 1,972 to 2,677 s each on 4 vCPUs (AMD EPYC).", "r²SCAN relaxation of the glass in the DFT code, 6 runs (114 atoms): 191 to 504 s each on 16 vCPUs (Intel Xeon).", "levels of the glass in the DFT code, once with HSE06 and twice with dielectric-dependent PBE0, 6 runs (114 atoms): 348 to 663 s each on 16 vCPUs (Intel Xeon).", "melt and quench of the insulator on the channel with PET-MAD, 10 runs (297 atoms): 982 to 4,004 s each on 16 vCPUs (AMD EPYC).", "r²SCAN relaxation of the stack in the DFT code, 10 runs (387 atoms): 355 to 2,331 s each on 16 vCPUs (Intel Xeon)."]}